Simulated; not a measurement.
{"formula": "BaCaSi", "space_group": "P4/nmm", "property": "effective masses", "method": {"name": "r²SCAN without spin–orbit coupling or phonons, as the bare bands' conductivity masses, averaged over each edge's carriers at 300 K", "program": "The DFT code and BoltzTraP2 26.3.1"}, "notes": ["A carrier's mass is the harmonic mean over directions.", "The distance to the next band is the least at one k-point, among the states within 0.1 eV of the edge.", "Spin–orbit coupling splits a degenerate valence top, and can make the holes' density-of-states mass lighter."], "caution": "Some of these results are doubtful; see the notes after them.", "structure": {"origin_choice": 2, "cell": {"a": 5.058, "c": 7.921}, "sites": [["Ba", "2c", 0.25, 0.25, 0.3632], ["Ca", "2a", 0.75, 0.25, 0], ["Si", "2c", 0.25, 0.25, 0.7825]], "relaxed_in": "r²SCAN", "starting_structure": "a calculated one from the Alexandria database"}, "values": {"electron_mass_mₑ": 0.18, "electron_masses_by_direction_mₑ": {"in the ab plane": 0.12, "along c": 1.4}, "electron_density_of_states_mass_mₑ": 0.24, "effective_density_of_conduction_states_at_300_K_per_cm3": 2.9e+18, "conduction_bottom_at": "Γ", "distance_to_the_next_conduction_band_eV": 0.87, "hole_mass_mₑ": 1.0, "hole_masses_by_direction_mₑ": {"in the ab plane": 0.8, "along c": 2.2}, "hole_density_of_states_mass_mₑ": 1.7, "effective_density_of_valence_states_at_300_K_per_cm3": 5.6e+19, "valence_top_at": "Γ", "distance_to_the_next_valence_band_eV": 0.0}, "ground_state": {"method": "r²SCAN", "program": "dft", "energy_above_hull_meV_per_atom": 0, "magnetic_order": "none"}, "notes_on_the_results": {"notes": ["Two bands meet at the valence top.", "The gap of these bands, 0.21 eV, is well under HSE06's with spin–orbit coupling, 0.43, so a light band's mass is probably too light.", "The remaining notes are on the crystal's structure and ground state.", "In r²SCAN, a gap as narrow as this crystal's is often half the real one, or less."], "on_the_method": {"known_error": "These bands' gap is far from HSE06's, which our tests don't cover, and a light band's mass can then be off by a factor of two or more."}}, "run_times": {"this_property": ["r²SCAN single point with band energies, 4 runs (6 atoms, 108 k-points): from 8 s (bands at 39 k-points) to 17 s (bands at 130 k-points) on 4 vCPUs (AMD EPYC), summing to 54 s.", "r²SCAN single point with band energies, 2 runs (6 atoms, 108 k-points, bands at 320 k-points): 6 to 9 s each on 16 vCPUs (AMD EPYC).", "BoltzTraP2, band interpolation and Boltzmann transport (6 atoms, 5 bands, 386 irreducible k-points): 15 s on 4 vCPUs (AMD EPYC).", "Together these used 8.6 vCPU-minutes."]}}